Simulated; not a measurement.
{"step": "Ir(CH2CHCHCH2)* → Ir* + CH2CHCHCH2*", "face": "Ir(100)", "about": "Part of a network of reactions for the thermal atomic layer deposition of Ir on itself. The slab was cut from the crystal at rev-vdW-DF2's lattice (a = 3.859 Å), and is 7.7 Å thick, with its lowest 60% of atoms held. In rev-vdW-DF2 its surface energy is 22% above that of the lowest face that was tried, (111). In rev-vdW-DF2's tests of this slab with Cl, CO and an adatom, a finer k-mesh than the energies' moved an energy of adsorption by up to 0.009 eV (0.5%), a wider cell (where the site was the same) by 0.02 eV (0.9%), and more held layers by 0.06 eV (3.3%), where the percentages are of those energies' mean size. This face is as it was cut. A real clean Ir(100) takes on a denser, nearly hexagonal top layer, which many adsorbates undo, and which wasn't calculated.", "method": "Plane-wave PAW DFT in our DFT code. rev-vdW-DF2 made the structures and vibrations, from starts that learned potentials proposed, and r²SCAN+rVV10, optB88-vdW and RPBE are single points on those structures. optB88-vdW is close kin to rev-vdW-DF2, so their agreement shows little, and RPBE has no dispersion, so it binds large fragments too weakly. A star marks what is adsorbed. Each fragment is alone in its cell on a clean face, where a film that grows is crowded and rough. Energies are electronic, with no zero-point energy unless they say so. The slab is Ir80, with its lowest 48 atoms held, in a cell of 1.19 nm² by 25 Å, with a dipole correction. Its k-mesh is 2×2 shifted for structures and 3×3 shifted for energies, which are extrapolated from a Gaussian smearing of 0.2 eV. Each energy had a search for lower electronic states. rev-vdW-DF2's also tested for a magnet, and the other methods have spin only where it found one. Wavenumbers are with the slab held still, so by the reduced mass the stretch of a bond to one of its atoms is too low, by up to about half where that atom is much the lighter. Reactants and products are each at their lowest found, and apart, from runs that aren't among those timed here. Atoms count as bonded within 1.22 times the sum of their covalent radii plus 0.1 Å, and hollows of different stacking aren't told apart.", "search": "The learned potential PET-MAD began 32 scans, and refined the lowest, which it also tried at 24 other places. Another learned potential climbed from 32 copies of the lowest tops. DFT tried 2 of the lowest paths, and a lower one may exist. Moves between sites and conformers are taken to be faster than the step. One calculator jumped between all these structures, which is the likely cause of any warning on its trajectory's energy.", "known_errors": ["Against 15 barriers of small molecules on Ru, Rh, Ir and NiAl, derived from measurements (three are those of functionals that match molecular beams, one of them RPBE), the mean absolute error was 0.41 eV (46% of the mean size) in rev-vdW-DF2, 0.50 (55%) in r²SCAN+rVV10, 0.35 (39%) in optB88-vdW and 0.16 (18%) in RPBE. On average rev-vdW-DF2 put the 7 from the gas 0.56 eV (77%) too low, the 5 splittings on the surface 0.29 eV (31%) too low and the 3 recombinations 0.28 eV (22%) too high. In rev-vdW-DF2, 29 differences between them of over 0.2 eV (0.87 on average) were 58% off, and 86% had the right sign. So rev-vdW-DF2 missed our pass mark (0.2 eV and 25%, with differences under 50% off and 85% right in sign). RPBE met it. Trends between faces are barely tested. No measured case had a halogen, a precursor or a large ligand, or was on Mo or a silicide.", "In all 26 whole reactions that were checked against tabulated enthalpies (of metal halides, carbonyls and RuO₄), all four methods put the way from the gaseous precursor to the film too far uphill, by a mean 1.6 to 1.9 eV a molecule (47% to 57% of the mean size). Their spread doesn't show this error, and how it's shared among the steps is unknown.", "A random 162 steps were searched again on PET-MAD alone, about three times as hard and from another seed. In rev-vdW-DF2 its top was over 0.1 eV lower (about 14% of a typical barrier) in 24, and that much higher in 11. Only 10 of the lower ones were converged saddles that lead to the products, and those were at most 0.5 eV lower.", "As a test of the program alone, VASP made r²SCAN+rVV10 single points on the same structures for 1099 steps of smaller fragments without spin. Its barriers differed from our DFT code's by a mean 0.004 eV (0.6% of their mean size), and by at most 0.03."], "outcome": "The top is a saddle that was converged on DFT's forces, with a negative curvature along its mode. DFT relaxations from its two sides gave the structures before and after it. Those could stop at 0.05 eV/Å, so either may be a shelf and no true minimum.", "top_above_the_reactants_eV": {"rev-vdW-DF2": 0.95, "r²SCAN+rVV10": 1.03, "optB88-vdW": 0.98, "RPBE": 1.19, "range": "0.24 eV, 23% of their mean size (0.08 eV without RPBE)"}, "reaction_energy_eV": {"rev-vdW-DF2": -0.03, "r²SCAN+rVV10": -0.01, "optB88-vdW": -0.07, "RPBE": 0.1, "range": "0.17 eV, of values near zero (0.06 eV without RPBE)", "signs": "differ, but only by RPBE's"}, "rates": {"about": "By transition-state theory, at kT/h over the highest in free energy of the top and the two sides, with no tunnelling, diffusion or count of equivalent paths. Where two fragments meet, a constant is per site, and is to be multiplied by both coverages. The adsorbate's atoms vibrate harmonically on a rigid slab, with imaginary modes and those under 50 cm⁻¹ raised to that, which understates the entropy of what is loosely bound.", "°C": [200, 300, 400], "forward": {"rev-vdW-DF2_zero_point_change_to_the_top_eV": -0.08, "rev-vdW-DF2_prefactor_over_the_top_at_300_°C_per_s": "3.9e+12", "log10_rate_constant_per_s": {"rev-vdW-DF2": [3.2, 4.9, 6.1], "r²SCAN+rVV10": [2.4, 4.2, 5.5], "optB88-vdW": [2.9, 4.6, 5.9], "RPBE": [0.7, 2.8, 4.3], "range": [2.5, 2.1, 1.8], "range_without_RPBE": [0.8, 0.7, 0.6]}}, "backward": {"rev-vdW-DF2_zero_point_change_to_the_top_eV": -0.09, "rev-vdW-DF2_prefactor_over_the_top_at_300_°C_per_s": "2.4e+12", "log10_rate_constant_per_s": {"rev-vdW-DF2": [2.8, 4.5, 5.7], "r²SCAN+rVV10": [2.2, 4.0, 5.3], "optB88-vdW": [2.1, 3.9, 5.2], "RPBE": [1.6, 3.5, 4.9], "range": [1.2, 1.0, 0.8], "range_without_RPBE": [0.7, 0.6, 0.5]}}}, "in_rev-vdW-DF2": {"apart": {"Ir(CH2CHCHCH2)*": "Ir to 4 Ir; C to 1 Ir (×2)", "Ir*": "Ir to 4 Ir", "CH2CHCHCH2*": "C to 1 Ir (×4)"}, "along_the_path": {"before": {"eV_against_the_top_on_the_structures_mesh": -0.1, "parting_Ir1–C2_Å": 2.12, "bonded": "Ir to 4 Ir; C to 1 Ir (×3)"}, "top": {"eV_against_the_top_on_the_structures_mesh": 0.0, "parting_Ir1–C2_Å": 2.25, "bonded": "Ir to 4 Ir; C to 1 Ir (×3)"}, "after": {"eV_against_the_top_on_the_structures_mesh": -0.48, "parting_Ir1–C2_Å": 2.86, "bonded": "Ir to 4 Ir; C to 1 Ir (×4)"}}, "at_the_top": {"bonds_to_the_slab_Å": {"Ir1–Ir(s)": [2.49, 2.56, 2.56, 2.68], "C5–Ir(s)": [2.2], "C7–Ir(s)": [2.26], "C9–Ir(s)": [2.14]}, "own_bonds_Å": {"Ir1–C2": 2.25, "C2–C5": 1.52, "C5–C7": 1.5, "C7–C9": 1.48}, "bader_charge_e": -0.24, "bader_charges_e": {"Ir1": 0.01, "C2": -0.19, "C5": -0.1, "C7": -0.09, "C9": -0.12}, "work_function_eV": {"clean": 5.81, "with_it": 4.91}, "d_band_centre_of_the_bonded_atoms_when_clean_eV": -2.02, "largest_move_of_a_slab_atom_Å": 0.08, "wavenumbers_cm-1": "123i 85 107 141 145 158 268 326 366 464 507 543 598 689 711 807 862 960 987 1005 1047 1089 1116 1260 1276 1327 1404 2863 2904 2949 2954 2962 3033", "structure_Å": "Ir1 0.00 0.00 1.71; C2 -0.94 -1.89 2.48; H3 -1.52 -1.32 3.23; H4 0.04 -2.20 2.88; C5 -1.70 -3.13 2.04; H6 -1.30 -4.02 2.54; C7 -3.20 -3.12 2.03; H8 -3.63 -3.94 2.64; C9 -3.91 -1.83 2.08; H10 -4.93 -1.91 2.46; H11 -3.38 -0.99 2.56; Ir(s) -1.32 -1.25 0.01; Ir(s) -1.25 1.51 0.07; Ir(s) 1.50 -1.24 0.04; Ir(s) 1.48 1.50 0.06; Ir(s) -1.26 -3.94 0.04; Ir(s) -3.96 -3.93 0.07; Ir(s) -4.03 -1.24 0.03"}}, "run_times": ["a search for a fragment's poses with the learned potential PET-MAD (91 atoms): 648 s on 16 vCPUs (Intel Xeon).", "a search for a step's saddles with the learned potential PET-MAD (91 atoms): 1,512 s on 16 vCPUs (AMD EPYC).", "rev-vdW-DF2 search for a saddle and its ends in our DFT code, with the learned potential PET-MAD choosing the steps (91 atoms): 1,353 s on 16 vCPUs (Intel Xeon).", "rev-vdW-DF2 relaxation of a slab in our DFT code (80 atoms): 58 s on 16 vCPUs (Intel Xeon).", "rev-vdW-DF2 single point on a slab in our DFT code, with a search for lower electronic states, 3 runs (80 to 91 atoms): 29 to 652 s each on 16 vCPUs (AMD EPYC).", "r²SCAN+rVV10 single point on a slab in our DFT code, with a search for lower electronic states, 2 runs (80 to 91 atoms): 193 to 249 s each on 16 vCPUs (AMD EPYC).", "optB88-vdW single point on a slab in our DFT code, with a search for lower electronic states, 2 runs (80 to 91 atoms): 49 to 159 s each on 16 vCPUs (AMD EPYC, Intel Xeon).", "RPBE single point on a slab in our DFT code, with a search for lower electronic states, 2 runs (80 to 91 atoms): 56 to 79 s each on 16 vCPUs (AMD EPYC, Intel Xeon).", "searches for saddles and their ends with a learned potential, and not DFT (91 atoms): 36 s on one shared H100.", "rev-vdW-DF2 force constants of an adsorbate by finite differences in our DFT code, 2 runs (91 atoms): 1,090 to 1,300 s each on 16 vCPUs (Intel Xeon)."]}